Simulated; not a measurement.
{"material": "amorphous SiO₂/largely crystalline HfO₂ with an oxide layer of 75% Ge and 25% Ba", "family": "dipole layers between amorphous silica and largely crystalline hafnia", "design": {"dopant": "Ba", "codopant": "Ge", "share": 75}, "added_cations_1e14_per_cm2": {"Ba": 1.81, "Ge": 5.44}, "method": "Learned potentials made this structure. NEP89 quenched the two films, and PET-MAD relaxed them, and then, with every mass set to 25 u, melted the middle of the stack at 5000 K, held it at 3200 K for 4.5 ps, cooled it to 1400 K in 9 ps and then to 100 K, and relaxed it. r²SCAN at 500 eV (PAW, Γ point, dipole correction) then relaxed it for up to 12 steps, towards 0.12 eV/Å. Atoms tagged 0 stayed where the potentials put them, and those tagged 2 moved as one body. The undoped stacks' and crystalline oxides' values were calculated beforehand in the DFT code, with the same PAW files. A threshold shift is the vacuum step of a blank, which is the same stack with a layer of HfO₂, less this stack's.", "check_against_measurements": "This method missed its check: for six elements, differences between mean shifts were 0.32 V off, where 0.25 was allowed and predicting no change gives 0.44. That supports a large change's direction, and not its size. The other quantities are unchecked. No measured shift was compared for Ba. No measured shift was compared for Ge.", "limits": "There is no silicon channel, gate metal or fixed charge, and the layer was put at the interface by hand. The potentials have no explicit long-range electrostatics. PET-MAD's energies favour large dipoles more than r²SCAN's do, so it probably exaggerates differences between layers. The slab's free faces can set its gap. The melt's height is fixed by an assumed volume for each oxide, which the added thickness mostly repeats.", "note": "This is one small glass. Its step scatters from glass to glass by 0.6 to 1.2 V, depending on the layer, so only the mean of many is a prediction. A state's shares are as the DFT code divides it among the atoms, and another division would give other shares.", "zero_of_the_shifts": "The blank only adds HfO₂ to HfO₂, which should shift nothing, yet its vacuum step lies 0.26 ± 0.05 V from that of the stack with no layer, for an unknown cause. So the zero of these shifts is unsure by about that much, and those from the blank were mostly more negative than the measured ones.", "threshold_shift_of_all_cells_V": {"mean": -0.513, "standard_error": 0.077, "cells": 126, "mean_from_the_stack_with_no_layer": -0.243}, "r2SCAN": {"vacuum_step_hafnia_less_silica_eV": -0.754, "slab_gap_eV": 4.205, "highest_filled_state_shares": {"O": 0.96, "Si": 0.0, "Hf": 0.03, "Ba": 0.0, "Ge": 0.0}, "lowest_empty_state_shares": {"O": 0.6, "Si": 0.08, "Hf": 0.1, "Ba": 0.01, "Ge": 0.21}, "threshold_shift_V": -0.244, "largest_force_left_eV_per_angstrom": 0.085, "dopants": {"Ba": {"effective_coordination_number": 6.39, "oxygen_bond_angstrom": 2.789, "share_of_its_oxygens_on_Si": 0.58, "share_of_its_oxygens_on_Hf": 0.58}, "Ge": {"effective_coordination_number": 3.96, "oxygen_bond_angstrom": 1.75, "share_of_its_oxygens_on_Si": 0.32, "share_of_its_oxygens_on_Hf": 0.64}}, "Si_O_Si_bridges": 39, "oxygens_on_one_Si": 18, "O_O_bonds": 0}, "structure_from_the_learned_potentials": {"cell_angstrom": [10.5, 10.5, 29.0], "elements": "O O Si Si Si Si O Si O O O Si O O O O O O O O Si Si Si Si O O O O O O O Si O O O O O O Si O Si O O O Si Si Si Si O O Si Si Si O O O Si O O O O O O Si Si Si O O O O O O Hf O O O Hf O Hf O O Hf Hf O Hf O O O O Hf O Hf Hf O O O O O O O O O O O O O O O O Hf O O Hf Hf O Hf O O O O Hf Hf Hf O Hf Hf Hf Hf O O O O O O Hf O O O O Hf Hf O O Hf O Ba O Ge O Ge Ge O O O Ge O O O Ba O O O Ge O O Ge", "tags": "0100001111100111010100100100001000100110110110111110111110110001001100001121112222212221222111221122212121111112122221121212122112112221121121211111111111111111111111", "positions_angstrom": [[1.488, 1.186, 6.829], [3.644, 1.311, 9.932], [5.208, 3.607, 6.173], [2.001, 6.512, 8.394], [0.108, 1.765, 7.524], [2.524, 10.424, 6.603], [9.978, 3.213, 11.206], [8.875, 9.685, 11.637], [4.435, 5.229, 9.795], [3.801, 0.972, 12.53], [6.971, 4.248, 17.885], [10.142, 4.735, 7.824], [2.964, 9.984, 8.122], [6.971, 7.634, 9.966], [8.038, 3.836, 13.024], [5.206, 9.508, 9.728], [0.076, 7.246, 5.03], [10.449, 3.385, 14.341], [6.92, 10.474, 6.042], [8.962, 9.403, 13.216], [5.449, 0.636, 6.376], [6.545, 5.991, 6.315], [2.208, 5.607, 17.245], [3.738, 6.014, 6.038], [5.057, 3.62, 7.79], [6.648, 3.974, 9.998], [7.717, 6.801, 5.559], [5.443, 2.107, 5.696], [2.614, 6.814, 5.206], [1.752, 9.341, 5.672], [2.165, 7.19, 9.828], [5.653, 4.68, 8.853], [9.348, 0.839, 7.014], [1.266, 7.563, 7.398], [9.29, 8.233, 10.931], [9.539, 5.99, 7.003], [3.376, 6.123, 7.623], [1.545, 8.069, 12.291], [9.79, 4.754, 10.693], [9.103, 8.836, 6.145], [8.996, 4.263, 14.319], [0.233, 1.703, 9.138], [10.342, 3.314, 7.043], [7.112, 6.074, 14.963], [4.082, 4.921, 11.349], [9.23, 7.217, 5.959], [3.126, 1.876, 11.358], [5.634, 6.072, 15.496], [4.529, 7.026, 14.743], [9.312, 4.507, 9.16], [0.094, 1.778, 10.751], [4.172, 0.146, 9.001], [1.712, 6.81, 11.368], [9.476, 5.804, 14.213], [8.463, 5.611, 11.168], [0.539, 5.657, 11.16], [8.032, 7.189, 11.145], [7.96, 9.428, 8.239], [1.542, 1.618, 11.468], [7.47, 10.055, 10.846], [6.523, 4.466, 5.747], [3.907, 4.44, 5.61], [3.986, 0.092, 5.856], [6.885, 9.228, 9.553], [1.427, 7.761, 5.781], [8.323, 10.082, 6.812], [3.421, 3.448, 11.491], [3.068, 6.023, 11.921], [5.176, 6.732, 5.848], [1.083, 5.178, 8.434], [6.45, 5.825, 7.966], [5.37, 0.556, 7.995], [9.342, 9.571, 17.55], [6.82, 8.604, 15.039], [7.404, 4.351, 22.148], [7.723, 6.518, 18.905], [8.421, 7.546, 14.4], [2.446, 7.105, 16.695], [7.404, 8.132, 23.527], [0.409, 6.885, 21.945], [3.904, 4.356, 22.157], [5.655, 5.467, 22.431], [3.902, 8.135, 23.533], [8.822, 3.224, 19.262], [5.654, 0.223, 22.44], [0.404, 4.356, 22.157], [9.154, 1.586, 23.92], [9.837, 0.468, 11.325], [2.153, 1.591, 23.927], [3.904, 2.887, 23.551], [5.654, 1.588, 23.917], [0.401, 6.952, 19.839], [8.238, 2.582, 17.332], [2.148, 8.065, 19.481], [2.154, 9.283, 23.964], [2.154, 4.035, 23.97], [7.315, 9.002, 17.995], [10.456, 2.973, 17.326], [9.15, 4.031, 23.969], [0.407, 9.61, 22.147], [3.896, 1.638, 21.964], [2.072, 5.692, 20.406], [2.153, 6.84, 23.91], [5.435, 10.228, 16.526], [7.403, 1.633, 21.962], [5.036, 4.647, 15.874], [3.27, 9.801, 17.602], [8.236, 0.564, 16.041], [5.118, 3.296, 19.584], [3.852, 6.564, 19.868], [9.528, 8.503, 15.874], [3.892, 6.886, 21.947], [7.438, 4.76, 19.73], [0.406, 8.133, 23.532], [5.656, 9.279, 23.959], [2.154, 0.229, 22.445], [7.404, 9.606, 22.141], [0.685, 10.297, 17.871], [6.275, 0.273, 13.73], [3.902, 9.61, 22.147], [5.049, 3.608, 17.575], [0.404, 2.886, 23.552], [3.67, 1.995, 19.914], [9.155, 6.836, 23.899], [0.272, 3.824, 19.252], [9.154, 5.467, 22.431], [2.154, 5.473, 22.436], [6.373, 0.276, 18.462], [9.848, 8.35, 19.072], [5.657, 4.033, 23.97], [4.598, 2.066, 14.947], [2.394, 0.268, 20.19], [5.652, 6.839, 23.898], [0.406, 1.638, 21.964], [7.404, 2.884, 23.548], [0.821, 5.573, 18.197], [2.015, 4.43, 16.147], [9.153, 9.276, 23.957], [6.284, 1.959, 17.364], [3.495, 0.882, 16.124], [9.156, 0.223, 22.44], [3.67, 2.031, 17.78], [7.402, 6.879, 21.943], [3.968, 8.305, 16.26], [3.336, 9.651, 14.949], [0.889, 9.953, 13.877], [1.731, 1.621, 15.509], [2.018, 9.731, 18.842], [5.593, 5.635, 20.325], [6.779, 3.998, 11.811], [6.839, 10.286, 15.337], [8.317, 0.731, 18.566], [5.455, 5.109, 12.227], [5.355, 0.525, 20.102], [0.879, 3.121, 15.798], [5.988, 2.441, 12.086], [3.539, 5.276, 18.186], [1.894, 2.952, 19.79], [4.844, 8.375, 12.604], [5.017, 8.076, 19.162], [9.517, 5.38, 20.269], [8.316, 3.601, 15.636], [6.481, 7.53, 18.367], [7.34, 7.442, 12.555], [5.572, 7.001, 16.931], [5.23, 1.625, 13.403]]}, "structure_after_r2SCAN": {"cell_angstrom": [10.5, 10.5, 29.0], "elements": "O O Si Si Si Si O Si O O O Si O O O O O O O O Si Si Si Si O O O O O O O Si O O O O O O Si O Si O O O Si Si Si Si O O Si Si Si O O O Si O O O O O O Si Si Si O O O O O O Hf O O O Hf O Hf O O Hf Hf O Hf O O O O Hf O Hf Hf O O O O O O O O O O O O O O O O Hf O O Hf Hf O Hf O O O O Hf Hf Hf O Hf Hf Hf Hf O O O O O O Hf O O O O Hf Hf O O Hf O Ba O Ge O Ge Ge O O O Ge O O O Ba O O O Ge O O Ge", "tags": "0100001111100111010100100100001000100110110110111110111110110001001100001121112222212221222111221122212121111112122221121212122112112221121121211111111111111111111111", "positions_angstrom": [[1.488, 1.186, 6.829], [3.623, 1.335, 9.891], [5.208, 3.607, 6.173], [2.001, 6.512, 8.394], [0.108, 1.765, 7.524], [2.524, 10.424, 6.603], [9.91, 3.235, 11.188], [8.76, 9.733, 11.642], [4.422, 5.223, 9.785], [3.69, 0.971, 12.469], [6.624, 4.361, 17.767], [10.142, 4.735, 7.824], [2.964, 9.984, 8.122], [6.957, 7.647, 9.888], [7.947, 3.86, 12.939], [5.166, 9.495, 9.715], [0.076, 7.246, 5.03], [10.208, 3.437, 14.33], [6.92, 10.474, 6.042], [8.744, 9.436, 13.22], [5.449, 0.636, 6.376], [6.545, 5.991, 6.315], [1.837, 5.672, 17.178], [3.738, 6.014, 6.038], [5.057, 3.62, 7.79], [6.639, 3.975, 9.99], [7.717, 6.801, 5.559], [5.443, 2.107, 5.696], [2.614, 6.814, 5.206], [1.752, 9.341, 5.672], [2.125, 7.204, 9.823], [5.653, 4.68, 8.853], [9.348, 0.839, 7.014], [1.266, 7.563, 7.398], [9.212, 8.284, 10.965], [9.539, 5.99, 7.003], [3.376, 6.123, 7.623], [1.482, 8.081, 12.283], [9.728, 4.781, 10.686], [9.103, 8.836, 6.145], [8.774, 4.306, 14.298], [0.163, 1.697, 9.136], [10.342, 3.314, 7.043], [6.755, 6.088, 14.774], [4.004, 4.926, 11.326], [9.23, 7.217, 5.959], [3.04, 1.888, 11.297], [5.293, 6.106, 15.352], [4.17, 7.091, 14.684], [9.283, 4.53, 9.143], [0.007, 1.792, 10.747], [4.172, 0.146, 9.001], [1.651, 6.82, 11.359], [9.215, 5.863, 14.247], [8.424, 5.669, 11.138], [0.486, 5.673, 11.15], [7.958, 7.224, 11.116], [7.96, 9.428, 8.239], [1.469, 1.623, 11.403], [7.395, 10.1, 10.8], [6.523, 4.466, 5.747], [3.907, 4.44, 5.61], [3.986, 0.092, 5.856], [6.85, 9.237, 9.521], [1.427, 7.761, 5.781], [8.323, 10.082, 6.812], [3.319, 3.461, 11.441], [3.001, 6.031, 11.897], [5.176, 6.732, 5.848], [1.083, 5.178, 8.434], [6.45, 5.825, 7.966], [5.37, 0.556, 7.995], [8.956, 9.664, 17.518], [6.495, 8.627, 14.987], [6.965, 4.523, 22.05], [7.299, 6.601, 18.878], [8.11, 7.57, 14.369], [2.085, 7.168, 16.614], [6.965, 8.304, 23.428], [-0.03, 7.057, 21.847], [3.465, 4.528, 22.059], [5.216, 5.639, 22.333], [3.463, 8.306, 23.434], [8.438, 3.332, 19.212], [5.215, 0.395, 22.341], [-0.035, 4.528, 22.059], [8.715, 1.758, 23.821], [9.735, 0.513, 11.366], [1.714, 1.762, 23.829], [3.465, 3.058, 23.452], [5.215, 1.76, 23.819], [-0.038, 7.061, 19.749], [7.913, 2.677, 17.291], [1.711, 8.193, 19.399], [1.715, 9.455, 23.865], [1.715, 4.207, 23.872], [6.923, 9.088, 17.977], [10.134, 3.029, 17.314], [8.711, 4.203, 23.87], [-0.032, 9.782, 22.049], [3.457, 1.809, 21.866], [1.637, 5.804, 20.305], [1.714, 7.012, 23.812], [5.133, 10.287, 16.507], [6.964, 1.805, 21.864], [4.685, 4.686, 15.741], [2.848, 9.899, 17.486], [7.922, 0.603, 16.047], [4.831, 3.422, 19.504], [3.409, 6.689, 19.764], [9.175, 8.542, 15.869], [3.453, 7.058, 21.848], [6.989, 4.818, 19.647], [-0.033, 8.305, 23.434], [5.217, 9.451, 23.86], [1.715, 0.401, 22.346], [6.965, 9.778, 22.042], [0.277, 10.388, 17.815], [6.086, 0.322, 13.723], [3.463, 9.782, 22.049], [4.714, 3.706, 17.464], [-0.035, 3.058, 23.453], [3.326, 2.135, 19.82], [8.716, 7.008, 23.801], [-0.098, 3.939, 19.24], [8.715, 5.638, 22.333], [1.715, 5.645, 22.338], [6.025, 0.394, 18.422], [9.402, 8.47, 19.056], [5.218, 4.204, 23.871], [4.348, 2.127, 14.874], [2.014, 0.422, 20.08], [5.213, 7.011, 23.799], [-0.033, 1.81, 21.866], [6.965, 3.056, 23.449], [0.436, 5.65, 18.103], [1.71, 4.46, 16.113], [8.714, 9.448, 23.859], [5.967, 2.055, 17.297], [3.229, 0.931, 16.036], [8.716, 0.395, 22.342], [3.384, 2.102, 17.703], [6.963, 7.051, 21.845], [3.675, 8.33, 16.287], [3.13, 9.679, 14.916], [0.637, 9.766, 14.052], [1.436, 1.638, 15.496], [1.634, 9.858, 18.76], [5.155, 5.813, 20.225], [6.658, 3.982, 11.79], [6.546, 10.301, 15.337], [7.958, 0.824, 18.554], [5.352, 5.085, 12.232], [4.962, 0.632, 20.041], [0.586, 3.139, 15.8], [5.872, 2.433, 12.057], [3.175, 5.359, 18.115], [1.567, 3.1, 19.681], [4.636, 8.48, 12.614], [4.491, 8.146, 18.809], [9.092, 5.507, 20.183], [8.028, 3.653, 15.577], [6.089, 7.597, 18.264], [7.171, 7.478, 12.474], [5.304, 6.996, 16.798], [5.06, 1.67, 13.373]]}, "run_times": ["melt and quench of 2 cells with the learned potential PET-MAD, 64 runs (166 atoms): 2,185 to 6,612 s each on 4 vCPUs (AMD EPYC, Intel Xeon).", "r²SCAN relaxation, 128 runs (166 atoms): 106 to 1,053 s each on 16 vCPUs (AMD EPYC, Intel Xeon).", "HSE06 single point, 4 runs (166 atoms): 388 to 528 s each on 16 vCPUs (AMD EPYC)."]}